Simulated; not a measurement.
{"formula": "YNiPt", "space_group": "Imma", "property": "orbital make-up of the electronic states", "method": {"name": "r²SCAN, with Löwdin's projections of the states", "program": "our DFT code", "known_error": "In our tests on 61 crystals, our DFT code and VASP agreed within 0.05 eV on a centre and 1 point on a share nine times in ten, but another choice of orbitals often changes a share by 10 to 60% of itself, and typically moves a centre by 0.1 eV, or by 0.3 for an early metal's d and 0.7 for a metal's p."}, "notes": ["Our DFT code projects the states on free atoms' orbitals, made orthogonal by Löwdin's method, and our own script averages over energy, so counts and shares are approximate.", "A shell's centre is the mean energy of the middle 80% of its filled states, over all its element's atoms, and its marks are the means around their 10% and 90% points. Its count includes its share of the bonds, so a formally empty shell has one too.", "Energies are from the Fermi level, and states are counted down to −12 eV, or −17 for Y 4d. A shell may have gaps between its marks, so its centre is a mean and needn't be a level. Weight in a distant band can pull a mark far out, and the centre too.", "Densities of states are of both spins, and are converged to about 5%, except beside narrow peaks and in dips. Those at the Fermi level are averaged over about 0.1 eV, so beside a steep edge they take in its tail.", "The rest of the states lies in shells that aren't named, such as most elements' outer s, or in no orbital, as between the atoms. Most metals' empty p shells aren't projected on, so their neighbours' counts and shares take in part of that weight.", "The d shell of Y is wide enough to take in part of the neighbours' states, so its weight in the filled states and at the Fermi level can be too high.", "These states are calculated without spin–orbit coupling, which would split Pt 5d."], "values": {"filled_shells": {"Y 4d": {"electrons_per_atom": 2.2, "centre_eV": -2.94, "lower_mark_eV": -5.5, "upper_mark_eV": -0.5}, "Ni 3d": {"electrons_per_atom": 8.8, "centre_eV": -1.68, "lower_mark_eV": -3.4, "upper_mark_eV": -0.7}, "Pt 5d": {"electrons_per_atom": 8.9, "centre_eV": -3.94, "lower_mark_eV": -5.4, "upper_mark_eV": -1.7}}, "states_at_the_fermi_level_per_eV_per_atom": 0.45, "mean_states_per_eV_per_atom_in_ranges_from_the_fermi_level": {"−1.5 to 0 eV": 1.23, "−0.3 to 0 eV": 0.56, "0 to 0.3 eV": 0.54, "0 to 1.5 eV": 0.68}, "shares_at_the_fermi_level_percent": {"Ni 3d": 34, "Y 4d": 27, "Pt 5d": 13, "the rest": 25}, "states_at_the_fermi_level_per_eV_per_atom_of_its_element": {"Y 4d": 0.36, "Ni 3d": 0.46, "Pt 5d": 0.17}}, "structure": {"cell": {"a": 5.102, "b": 5.435, "c": 7.293}, "sites": [["Y", "4e", 0, 0.25, 0.6197], ["Ni", "4c", 0.25, 0.25, 0.25], ["Pt", "4a", 0, 0, 0]], "relaxed_in": "r²SCAN", "starting_structure": "a calculated one from the Alexandria database"}, "ground_state": {"method": "r²SCAN", "program": "our DFT code", "energy_above_hull_meV_per_atom": 54, "magnetic_order": "none"}, "notes_on_the_results": {"notes": ["Within 1.5 eV of the Fermi level the density of states, per eV and atom and averaged over about 0.1 eV, is highest (2.12) at −1.25 eV. It stays above half of that from −2.53 to −0.83 eV, which reaches beyond those 1.5 eV. Within 1.5 eV of the Fermi level it is lowest (0.42) at +0.80 eV."]}, "run_times": {"this_property": ["Our DFT code, r²SCAN single point with density of states (6 atoms, 9×9×9 k-mesh, 16×16×16 k-mesh for the density of states): 20 s on 16 vCPUs (AMD EPYC)."]}}